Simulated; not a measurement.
{"formula": "NaScW2O8", "space_group": "P2/c", "property": "relaxed structure and formation energy", "method": {"name": "r²SCAN", "program": "dft", "known_error": "On oxides and halides in our tests, it missed measured formation enthalpies by 0.07 eV per atom and volumes by 1% on average. Its competing phases and elements may have used any of our builds. Put on one zero, their energies agreed within 0.13 meV per atom in nine of ten, but about one magnetic run in fifty ended in another state."}, "notes": ["A learned potential took the relaxation's first steps, and DFT finished it. No distortion of lower symmetry was looked for, except any that an order of spins or orbitals brings, so the crystal may be unstable against one.", "The values with spin–orbit coupling rest on a further run, with no atom moved. All the others leave it out.", "The hull is built from a list of measured and predicted phases of these elements, in the same method. Most of those were relaxed by a learned potential and then loosely by DFT, which in a few left the potential's cell as it was.", "In our tests the cohesive energies of 22 transition metals missed by 0.4 eV per atom on average, and a compound carries its elements' errors in proportion.", "A label such as O1 counts that element's sites, in the structure's order.", "The formation energy is relative to bcc Na, hcp Sc (ferromagnetic in r²SCAN, unlike the real metal; the moments lower that metal by about 40 meV per Sc atom), bcc W and O₂ molecules.", "The relaxed crystal is itself among the listed phases, one from the Materials Project.", "In a wide-gap oxide of Ti, V, Nb, Ta, Mo or W, the gap in r²SCAN is typically 0 to 15% below the measured edge of absorption, by our tests."], "values": {"formation_energy_eV_per_atom": -2.688, "energy_above_hull_meV_per_atom": 7, "cohesive_energy_eV_per_atom": 6.34, "band_gap_eV": 3.68, "gap_is_direct": false, "least_direct_gap_eV": 3.74, "density_g_per_cm3": 6.43, "volume_Å3_per_atom": 12.12, "magnetic_order": "none", "formation_energy_with_spin_orbit_eV_per_atom": -2.679, "band_gap_with_spin_orbit_eV": 3.66, "least_direct_gap_with_spin_orbit_eV": 3.72, "dimensions_of_bonding": 3, "is_polar": false, "nearest_neighbours_Å": {"W–O": 1.73, "Sc–O": 2.03, "Na–O": 2.33}, "neighbours": {"Na": "6 O (2 at 2.33, 2 at 2.35 and 2 at 2.40 Å) [NaO₆ octahedron, angles 75 to 114°]", "Sc": "6 O (2 at 2.03, 2 at 2.10 and 2 at 2.25 Å) [ScO₆ octahedron, uneven bonds, angles 76 to 109°]", "W": "6 O at 1.73 to 2.26 Å [WO₆ octahedron, uneven bonds, angles 71 to 103°]", "O1": "1 W at 1.73 Å and 2 Na at 2.35 and 2.40 Å", "O2": "2 W at 1.86 and 2.06 Å (113° apart) and 1 Na at 2.33 Å", "O3": "2 W at 1.95 and 2.26 Å and 1 Sc at 2.03 Å", "O4": "1 W at 1.86 Å and 2 Sc at 2.10 and 2.25 Å"}, "shortest_distances_of_other_pairs_Å": {"W–W": 3.27, "Sc–Sc": 3.28, "Na–Na": 3.32, "Sc–W": 3.56, "Na–W": 3.64}, "lowest_mixture_of_other_formulas": [{"formula": "Na2W2O7", "space_group": "Cmce", "share_of_atoms": 0.458, "formation_energy_eV_per_atom": -2.338, "structure_is_from": "the Materials Project"}, {"formula": "Sc2W3O12", "space_group": "Pbcn", "share_of_atoms": 0.354, "formation_energy_eV_per_atom": -2.795, "structure_is_from": "the Materials Project"}, {"formula": "Sc2WO6", "space_group": "P321", "share_of_atoms": 0.188, "formation_energy_eV_per_atom": -3.208, "structure_is_by_analogy": true}], "energy_above_that_mixture_meV_per_atom": -25}, "measured": ["Measured: density 6.34 g/cm³ (single crystal)."], "structure": {"cell": {"a": 10.032, "b": 5.785, "c": 5.015, "beta": 91}, "sites": [["Na", "2e", 0, 0.1875, 0.25], ["Sc", "2f", 0.5, 0.1829, 0.25], ["W", "4g", 0.2569, 0.3186, 0.75], ["O", "4g", 0.1422, 0.125, 0.62], ["O", "4g", 0.1666, 0.4077, 0.0553], ["O", "4g", 0.3692, 0.3862, 0.4457], ["O", "4g", 0.3855, 0.1244, 0.9009]], "relaxed_in": "r²SCAN", "before_relaxation": {"source": "a calculated one from the Materials Project", "space_group": "P2/c", "cell": {"a": 10.193, "b": 5.877, "c": 5.153, "beta": 91.44}, "sites": [["Na", "2e", 0, 0.1705, 0.25], ["Sc", "2f", 0.5, 0.1719, 0.25], ["W", "4g", 0.2612, 0.3289, 0.7475], ["O", "4g", 0.1452, 0.1314, 0.6203], ["O", "4g", 0.1711, 0.4025, 0.0604], ["O", "4g", 0.3714, 0.383, 0.4383], ["O", "4g", 0.3893, 0.1285, 0.9001]]}}, "notes_on_the_results": {"notes": ["Through its 6 O, Na shares edges with 2 Na, and corners with 8 W. Through its 6 O, Sc shares edges with 2 Sc, and corners with 8 W. Through its 6 O, W shares edges with 2 W, and corners with 4 Na and 4 Sc.", "The crystal lies 7 meV per atom above another structure of this formula, one built by analogy with a form of LiScW₂O₈, in space group C2/c. That structure has a formation energy of −2.696 eV per atom and 12.0 Å³ per atom, and is listed with 24 atoms in its primitive cell. On its own mesh of k-points, that structure's gap is 3.7 eV in r²SCAN.", "No moments survive from a start with parallel spins.", "The band gap is indirect, from a point near k = (0.2, 0, −0.33) to Γ. The least direct gap lies at Γ. Here k is in the reciprocal axes of the conventional cell."]}, "run_times": {"relaxation_and_ground_state": ["The learned potential PET-MAD, first guess at the structure, which DFT may not use (24 atoms): 14 s on 4 vCPUs (AMD EPYC).", "r²SCAN single point, 2 runs (24 atoms): 15 s (24 k-points) and 24 s (36 k-points, spin-polarised) on 4 vCPUs (Intel Xeon).", "r²SCAN single point (24 atoms, 140 k-points): 10 s on 16 vCPUs (Intel Xeon).", "r²SCAN relaxation (24 atoms, 36 k-points, 7 steps): 20 s on 16 vCPUs (Intel Xeon).", "r²SCAN single point with band energies, 2 runs (24 atoms, 36 k-points): 7 s (bands at 27 k-points) and 12 s (bands at 74 k-points) on 16 vCPUs (Intel Xeon).", "r²SCAN single point with band energies (24 atoms, 36 k-points, bands at 17 k-points): 25 s on 4 vCPUs (Intel Xeon).", "r²SCAN+SOC single point with band energies (24 atoms, 24 k-points, bands at 14 k-points): 31 s on 16 vCPUs (Intel Xeon).", "Together these used 27 vCPU-minutes."]}}